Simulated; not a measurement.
{"formula": "TlBaCrCl6", "space_group": "P-31c", "property": "relaxed structure and formation energy", "method": {"name": "r²SCAN+U+rVV10 (U = 1 eV on Cr)", "program": "our DFT code", "known_error": "On oxides and halides with a U in our tests, it missed measured formation enthalpies by 0.03 eV per atom and volumes by 2% on average. Its competing phases and elements may have used any of our builds. Put on one zero, their energies agreed within 0.13 meV per atom in nine of ten, but about one magnetic run in fifty ended in another state."}, "notes": ["A learned potential took the relaxation's first steps, and DFT finished it. No distortion of lower symmetry was looked for, except any that an order of spins or orbitals brings, so the crystal may be unstable against one.", "The values with spin–orbit coupling rest on a further run, with no atom moved and the spins started along c. All the others leave it out. In our tests on six compounds, our DFT code and VASP differed by 0.01 eV per atom on average in the coupling's effect on the formation energy.", "The hull is built from a list of measured and predicted phases of these elements, in the same method. Most of those were relaxed by a learned potential and then loosely by DFT, which in a few left the potential's cell as it was.", "The energies of the metals with a U, and of O₂, F₂ and Cl₂, each have a shift that is fitted to measured formation enthalpies.", "The formation energy is relative to hcp Tl, bcc Ba, Cr's fitted energy and Cl₂'s fitted energy.", "Our list of phases has no other structure of this formula, so none was compared.", "In our tests on five chlorides and bromides, the gap in r²SCAN with a U was up to 1.5 eV too narrow.", "r²SCAN+U+rVV10 can choose the wrong magnetic order, or give one to a crystal that really has none."], "caution": "Some of these results are doubtful; see the notes after them.", "values": {"formation_energy_eV_per_atom": -1.801, "energy_above_hull_meV_per_atom": 97, "band_gap_eV": 2.32, "gap_is_direct": true, "least_direct_gap_eV": 2.32, "density_g_per_cm3": 3.77, "volume_Å3_per_atom": 29.69, "magnetic_order": "ferromagnetic", "kind_of_order_is_decided_in_this_method": false, "net_moment_μB_per_formula_unit": 3.0, "formation_energy_with_spin_orbit_eV_per_atom": -1.78, "band_gap_with_spin_orbit_eV": 2.26, "dimensions_of_bonding": 3, "is_polar": false, "nearest_neighbours_Å": {"Cr–Cl": 2.37, "Ba–Cl": 3.08, "Tl–Cl": 3.13}, "neighbours": {"Tl": "6 Cl at 3.13 Å [TlCl₆ octahedron, angles 80 to 100°]", "Ba": "6 Cl at 3.08 Å", "Cr": "6 Cl at 2.37 Å [CrCl₆ octahedron]", "Cl": "1 Cr at 2.37 Å, 1 Ba at 3.08 Å and 1 Tl at 3.13 Å"}, "lowest_mixture_of_other_formulas": [{"formula": "Tl3Cr2Cl9", "space_group": "P6_3/mmc", "share_of_atoms": 0.518, "formation_energy_eV_per_atom": -1.353, "structure_is_from": "Alexandria"}, {"formula": "BaCl2", "space_group": "Pnma", "share_of_atoms": 0.333, "formation_energy_eV_per_atom": -2.955, "structure_is_from": "the Materials Project"}, {"formula": "CrCl3", "space_group": "R-3", "share_of_atoms": 0.148, "formation_energy_eV_per_atom": -1.428, "structure_is_from": "the Materials Project"}], "energy_above_that_mixture_meV_per_atom": 97}, "structure": {"cell": {"a": 7.378, "c": 11.337}, "sites": [["Tl", "2b", 0, 0, 0], ["Ba", "2c", "1/3", "2/3", 0.25], ["Cr", "2d", "2/3", "1/3", 0.25], ["Cl", "12i", 0.0714, 0.4057, 0.6292]], "relaxed_in": "r²SCAN+U+rVV10 (U = 1 eV on Cr)", "before_relaxation": {"source": "a calculated one from the Alexandria database", "space_group": "P-31c", "cell": {"a": 7.377, "c": 12.388}, "sites": [["Tl", "2b", 0, 0, 0], ["Ba", "2c", "1/3", "2/3", 0.25], ["Cr", "2d", "2/3", "1/3", 0.25], ["Cl", "12i", 0.0716, 0.4056, 0.6376]]}}, "notes_on_the_results": {"notes": ["Through its 6 Cl, Tl shares corners with 6 Ba and 6 Cr. Through its 6 Cl, Ba shares edges with 3 Cr, and corners with 6 Tl. Through its 6 Cl, Cr shares edges with 3 Ba, and corners with 6 Tl.", "The magnetic order is undecided, since the lowest states are too close to rank with confidence. The spins lie 7.1 Å or more apart and hardly couple, so they would be paramagnetic at all but the lowest temperatures.", "The gap depends on the order: in r²SCAN+U+rVV10 and on the same k-points, another state, with opposed spins and no net moment, has a gap that is 0.10 eV wider.", "Occupations of the d shells' natural orbitals, out of 1 for each spin, with U = 1 eV on Cr: Cr, majority 0.98 × 3, 0.37 × 2 and minority 0.25 × 2, 0.08 × 3.", "The band gap is direct, at Γ. Both edges of the gap belong to the majority spin."]}, "run_times": {"relaxation_and_ground_state": ["The learned potential PET-OMat, first guess at the structure, which DFT may not use (18 atoms): 12 s on 4 vCPUs (AMD EPYC).", "Our DFT code, r²SCAN+U+rVV10 single point, 5 runs (18 atoms): from 24 s (18 k-points, light settings) to 55 s (32 k-points, spin-polarised) on 4 vCPUs (Intel Xeon), summing to 3.4 min.", "Our DFT code, r²SCAN+U+rVV10 single point, 10 runs (spin-polarised, light settings): from 8 s (18 atoms, 48 k-points) to 40 s (36 atoms, 24 k-points) on 16 vCPUs, summing to 3.5 min.", "Our DFT code, r²SCAN+U+rVV10 relaxation, 7 runs (spin-polarised): from 9 s (18 atoms, 96 k-points, 2 steps) to 85 s (36 atoms, 48 k-points, 2 steps) on 16 vCPUs, summing to 3.1 min.", "Our DFT code, r²SCAN+U+rVV10 single point with band energies, 3 runs (18 atoms, spin-polarised): from 22 s (18 k-points, bands at 12 k-points) to 34 s (96 k-points, bands at 25 k-points) on 16 vCPUs (Intel Xeon), summing to 83 s.", "Our DFT code, r²SCAN+U+rVV10+SOC single point with band energies (18 atoms, 18 k-points, bands at 12 k-points): 16 s on 16 vCPUs (AMD EPYC).", "Together these used 2.5 vCPU-hours."]}}